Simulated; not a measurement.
{"formula": "Ba4Se3S", "space_group": "Cmmm", "property": "relaxed structure and formation energy", "method": {"name": "r²SCAN+rVV10", "program": "dft", "known_error": "On compounds with a large volume per atom in our tests, it missed measured formation enthalpies by 0.06 eV per atom and volumes by 1.7% on average. Its competing phases and elements may have used one too. Put on one zero, their energies agreed within 0.13 meV per atom in nine of ten, but about one magnetic run in fifty ended in another state."}, "notes": ["A learned potential took the relaxation's first steps, and DFT finished it. No distortion of lower symmetry was looked for, except any that an order of spins or orbitals brings, so the crystal may be unstable against one.", "The hull is built from a list of measured and predicted phases of these elements, in the same method. Most of those were relaxed by a learned potential and then loosely by DFT, which in a few left the potential's cell as it was.", "A label such as Ba1 counts that element's sites, in the structure's order.", "The formation energy is relative to bcc Ba, trigonal Se and orthorhombic S₈.", "The gap in r²SCAN+rVV10 is typically 20 to 30% too narrow, by our tests."], "structure": {"cell": {"a": 9.271, "b": 13.11, "c": 4.634}, "sites": [["Ba", "4g", 0.2446, 0, 0], ["Ba", "4j", 0, 0.2472, 0.5], ["Se", "2c", 0.5, 0, 0.5], ["Se", "4e", 0.25, 0.25, 0], ["S", "2d", 0, 0, 0.5]], "relaxed_in": "r²SCAN+rVV10", "before_relaxation": {"source": "a calculated one from the Alexandria database", "space_group": "Cmmm", "cell": {"a": 9.379, "b": 13.265, "c": 4.685}, "sites": [["Ba", "4g", 0.2447, 0, 0], ["Ba", "4j", 0, 0.2471, 0.5], ["Se", "2c", 0.5, 0, 0.5], ["Se", "4e", 0.25, 0.25, 0], ["S", "2d", 0, 0, 0.5]]}}, "values": {"formation_energy_eV_per_atom": -2.403, "energy_above_hull_meV_per_atom": 5, "cohesive_energy_eV_per_atom": 4.91, "band_gap_eV": 2.33, "gap_is_direct": true, "least_direct_gap_eV": 2.33, "density_g_per_cm3": 4.82, "volume_Å3_per_atom": 35.21, "magnetic_order": "none", "dimensions_of_bonding": 3, "is_polar": false, "nearest_neighbours_Å": {"Ba–S": 3.24, "Ba–Se": 3.28}, "neighbours": {"Ba1": "2 S at 3.24 Å and 4 Se (2 at 3.28 and 2 at 3.31 Å) [BaS₂Se₄ octahedron]", "Ba2": "1 S at 3.24 Å and 5 Se (4 at 3.28 and 1 at 3.31 Å) [BaSSe₅ octahedron]", "Se1": "6 Ba at 3.31 Å", "Se2": "6 Ba at 3.28 Å", "S": "6 Ba at 3.24 Å"}, "lowest_mixture_of_other_formulas": [{"formula": "BaSe", "space_group": "Fm-3m", "share_of_atoms": 0.75, "formation_energy_eV_per_atom": -2.395, "structure_is_from": "the Materials Project"}, {"formula": "BaS", "space_group": "Fm-3m", "share_of_atoms": 0.25, "formation_energy_eV_per_atom": -2.448, "structure_is_from": "the Materials Project"}], "energy_above_that_mixture_meV_per_atom": 5}, "notes_on_the_results": {"notes": ["Through its 4 Se and 2 S, Ba1 shares edges with 12 Ba, and corners with 6 Ba (Ba–S/Se–Ba 180°). Through its 5 Se and 1 S, Ba2 shares edges with 12 Ba, and corners with 6 Ba (Ba–S/Se–Ba 180°).", "Another structure of this formula, one built by analogy with a form of Sr₄Se₃S, in space group R-3m, lies 2 meV per atom below the crystal, which counts as a tie, and has nearly the same volume.", "The relaxed crystal is itself among the listed phases, one from Alexandria.", "No moments survive from a start with parallel spins.", "The band gap is direct, at Γ."]}, "run_times": {"relaxation_and_ground_state": ["The learned potential PET-MAD, first guess at the structure, which DFT may not use (8 atoms): 15 s on 4 vCPUs (AMD EPYC).", "r²SCAN+rVV10 single point (8 atoms, 32 k-points, spin-polarised): 12 s on 4 vCPUs (AMD EPYC).", "r²SCAN+rVV10 relaxation (8 atoms, 32 k-points, 5 steps): 13 s on 4 vCPUs (AMD EPYC).", "r²SCAN+rVV10 relaxation (8 atoms, 128 k-points, 3 steps): 9 s on 16 vCPUs (AMD EPYC).", "r²SCAN+rVV10 single point with band energies (8 atoms, 32 k-points, bands at 79 k-points): 9 s on 16 vCPUs (AMD EPYC).", "r²SCAN+rVV10 single point with band energies (8 atoms, 32 k-points, bands at 22 k-points): 14 s on 4 vCPUs (AMD EPYC).", "Together these used 8.4 vCPU-minutes."]}}